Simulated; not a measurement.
{"formula": "Er5Ir4Si10", "space_group": "P4/mbm", "property": "orbital make-up of the electronic states", "method": {"name": "r²SCAN, with Löwdin's projections of the states", "program": "our DFT code", "known_error": "In our tests on 61 crystals, our DFT code and VASP agreed within 0.05 eV on a centre and 1 point on a share nine times in ten, but another choice of orbitals often changes a share by 10 to 60% of itself, and typically moves a centre by 0.1 eV, or by 0.3 for an early metal's d and 0.7 for a metal's p."}, "notes": ["Our DFT code projects the states on free atoms' orbitals, made orthogonal by Löwdin's method, and our own script averages over energy, so counts and shares are approximate.", "A shell's centre is the mean energy of the middle 80% of its filled states, over all its element's atoms, and its marks are the means around their 10% and 90% points. Its count includes its share of the bonds, so a formally empty shell has one too.", "Energies are from the Fermi level, and states are counted down to −12 eV, or −17 for Er 5d and Si 3p. A shell may have gaps between its marks, so its centre is a mean and needn't be a level. Weight in a distant band can pull a mark far out, and the centre too.", "Densities of states are of both spins, and are converged to about 5%, except beside narrow peaks and in dips. Those at the Fermi level are averaged over about 0.1 eV, so beside a steep edge they take in its tail.", "The rest of the states lies in shells that aren't named, such as most elements' outer s, or in no orbital, as between the atoms. Most metals' empty p shells aren't projected on, so their neighbours' counts and shares take in part of that weight.", "The d shell of Er is wide enough to take in part of the neighbours' states, so its weight in the filled states and at the Fermi level can be too high.", "These states are calculated without spin–orbit coupling, which would split Ir 5d.", "The remaining notes are on the crystal's structure and ground state.", "Er is calculated as trivalent, with its 4f electrons held in the core, so their moment and levels are left out. Its PAW file is pslibrary's, regenerated with an added f projector that was set by agreement with VASP.", "The ground state's values with spin–orbit coupling are our DFT code's without it, plus the changes that VASP finds in r²SCAN, since our DFT code can't add it with our PAW files that hold 4f electrons in the core."], "values": {"filled_shells": {"Er 5d": {"electrons_per_atom": 2.3, "centre_eV": -3.16, "lower_mark_eV": -8.5, "upper_mark_eV": -0.5}, "Ir 5d": {"electrons_per_atom": 8.1, "centre_eV": -3.67, "lower_mark_eV": -5.9, "upper_mark_eV": -1.4}, "Si 3p": {"electrons_per_atom": 2.8, "centre_eV": -3.64, "lower_mark_eV": -7.4, "upper_mark_eV": -0.9}}, "states_at_the_fermi_level_per_eV_per_atom": 0.35, "mean_states_per_eV_per_atom_in_ranges_from_the_fermi_level": {"−1.5 to 0 eV": 0.48, "−0.3 to 0 eV": 0.39, "0 to 0.3 eV": 0.34, "0 to 1.5 eV": 0.25}, "shares_at_the_fermi_level_percent": {"Si 3p": 34, "Er 5d": 34, "Ir 5d": 19, "the rest": 12}, "states_at_the_fermi_level_per_eV_per_atom_of_its_element": {"Er 5d": 0.45, "Ir 5d": 0.32, "Si 3p": 0.23}}, "structure": {"cell": {"a": 12.543, "c": 4.222}, "sites": [["Er", "2a", 0, 0, 0], ["Er", "4h", 0.1148, 0.6148, 0.5], ["Er", "4h", 0.3253, 0.8253, 0.5], ["Ir", "8i", 0.0199, 0.2448, 0], ["Si", "4g", 0.4336, 0.9336, 0], ["Si", "8i", 0.1642, 0.7986, 0], ["Si", "8j", 0.0028, 0.1564, 0.5]], "relaxed_in": "r²SCAN", "starting_structure": "a calculated one from the Materials Project"}, "ground_state": {"method": "r²SCAN", "program": "our DFT code", "energy_above_hull_meV_per_atom": 12, "magnetic_order_without_4f_moments": "none"}, "notes_on_the_results": {"notes": ["Within 1.5 eV of the Fermi level the density of states, per eV and atom and averaged over about 0.1 eV, is highest (0.71) at the lower end of that range. Within 1.5 eV of the Fermi level it is lowest (0.14) at +0.90 eV."]}, "run_times": {"this_property": ["Our DFT code, r²SCAN single point with density of states (38 atoms, 81 k-points, 576-point k-mesh for the density of states): 2.2 min on 16 vCPUs (AMD EPYC)."]}}